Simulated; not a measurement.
{"formula": "InZrTe2", "space_group": "R3m", "property": "Bader charges", "method": {"name": "r²SCAN+rVV10, with Bader's analysis of the density", "program": "our DFT code", "known_error": "In our tests on over 100 crystals, our DFT code's and VASP's mean charges of an element differed by 0.01 e in the median, and by about 0.3 e at most, in perchlorates, where our DFT code's match a calculation with all the electrons."}, "notes": ["A Bader charge is not an oxidation state: in a salt it's usually smaller, and in an alloy it also counts how the atoms share the space.", "Our own script averages the atoms' charges, and gives any maximum of the density on a bond between two like atoms of a non-metal or metalloid to those atoms.", "Electrons between the atoms, as in an electride, count as an atom's unless the density has a maximum there.", "The values leave out spin–orbit coupling."], "values": {"mean_charges_e": {"In": 0.46, "Zr": 1.62, "Te": -1.04}, "mean_basin_volumes_Å3": {"In": 29.1, "Zr": 15.7, "Te": 35.9}}, "structure": {"cell": {"a": 3.944, "c": 25.97}, "sites": [["In", "3a", 0, 0, 0], ["Zr", "3a", 0, 0, 0.1638], ["Te", "3a", 0, 0, 0.567], ["Te", "3a", 0, 0, 0.7598]], "relaxed_in": "r²SCAN+rVV10", "starting_structure": "a calculated one from the Alexandria database"}, "ground_state": {"method": "r²SCAN+rVV10", "program": "our DFT code", "energy_above_hull_meV_per_atom": 72, "magnetic_order": "none"}, "repeats": [{"of": "Bader's analysis", "report": ["The program critic2 divided VASP's r²SCAN+rVV10 density of our DFT code's structure among the atoms by Bader's method.", "Bader charges, in e, as each element's mean: In +0.46, Zr +1.59 and Te −1.03."]}], "run_times": {"this_property": ["Our DFT code, r²SCAN+rVV10 single point with Bader charges (4 atoms, 2,646 k-points): 18 s on 16 vCPUs (Intel Xeon)."]}}